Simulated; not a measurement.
{"formula": "BaCaCrF7", "space_group": "P2/c", "property": "effective masses", "method": {"name": "r²SCAN+U without spin–orbit coupling or phonons, as the bare bands' conductivity masses, averaged over each edge's carriers at 300 K", "program": "The DFT code and BoltzTraP2 26.3.1"}, "notes": ["A carrier's mass is the harmonic mean over directions.", "The distance to the next band is the least at one k-point, among the states within 0.1 eV of the edge.", "A density-of-states mass is that of one band with both spins which would hold as many carriers.", "The moments are held in their order, which a real crystal may have lost at 300 K. Another order, even of nearly the same energy, can halve or double a heavy mass.", "Values are capped at 50 mₑ. A heavier mass is only rough, and the interpolation's noise can make it far too light.", "These masses can depend strongly on the U, and with the same U two codes differed by a quarter in one of our tests. Real carriers in such a crystal may hop as small polarons, which are left out.", "Coordinates of k are in the reciprocal axes of the conventional cell.", "The remaining notes are on the crystal's structure and ground state.", "In our tests on five chlorides and bromides, the gap in r²SCAN with a U was up to 1.5 eV too narrow. We have tested no fluoride, whose gap may be several eV too narrow.", "r²SCAN+U can choose the wrong magnetic order, or give one to a crystal that really has none."], "caution": "Some of these results are doubtful; see the notes after them.", "structure": {"cell": {"a": 5.409, "b": 5.429, "c": 19.609, "beta": 103.84}, "sites": [["Ba", "4g", 0.1825, 0.2413, 0.4316], ["Ca", "2e", 0, 0.6746, 0.25], ["Ca", "2f", 0.5, 0.2062, 0.25], ["Cr", "4g", 0.3159, 0.2238, 0.6195], ["F", "4g", 0.0055, 0.2845, 0.9436], ["F", "4g", 0.1487, 0.0235, 0.6774], ["F", "4g", 0.2352, 0.3699, 0.3093], ["F", "4g", 0.2502, 0.4973, 0.675], ["F", "4g", 0.3417, 0.0563, 0.0632], ["F", "4g", 0.3733, 0.1307, 0.8155], ["F", "4g", 0.4683, 0.4091, 0.5605]], "relaxed_in": "r²SCAN+U (U = 1 eV on Cr)", "starting_structure": "a calculated one from the Materials Project"}, "values": {"electron_mass_mₑ": 16, "electron_masses_by_direction_mₑ": {"at 31° from [10−1]": 12, "at 29° from [101]": 16, "along b": 25}, "electron_density_of_states_mass_mₑ": 7.0, "effective_density_of_conduction_states_at_300_K_per_cm3": 4.7e+20, "conduction_bottom_at": "zone-boundary point k = (0.5, 0.5, 0)", "distance_to_the_next_conduction_band_of_its_spin_eV": 0.0, "distance_to_the_conduction_bottom_of_the_other_spin_eV": 0.83, "hole_mass_mₑ": 37, "hole_masses_by_direction_mₑ": {"at 3° from a": 23, "along b": 46, "at 3° from the normal to the ab plane": "over 50"}, "hole_density_of_states_mass_mₑ": 15, "effective_density_of_valence_states_at_300_K_per_cm3": 1.4e+21, "valence_top_at": "zone-boundary point k = (0.5, 0, 0)", "distance_to_the_next_valence_band_of_its_spin_eV": 0.0, "distance_to_the_valence_top_of_the_other_spin_eV": 1.7}, "ground_state": {"method": "r²SCAN+U", "program": "dft", "energy_above_hull_meV_per_atom": 2, "magnetic_order": "ferromagnetic", "kind_of_order_is_decided_in_this_method": false}, "notes_on_the_results": {"notes": ["The valence band comes within 0.02 eV of its top at the zone-boundary point k = (0.5, 0.5, 0) too.", "Holes, whose edge lies at the zone-boundary point k = (0.5, 0, 0): 22.6 mₑ at 3° from a, 46.4 along b and 62 at 3° from the normal to the ab plane, with a harmonic mean of 36.6. Their band comes within 0.02 eV of that edge at the zone-boundary point k = (0.5, 0.5, 0), where the gap counts as direct. Their density-of-states mass, that of one band with both spins which would hold as many carriers as all their valleys do, is 14.9 mₑ. At the edge's own wavevector, the next band of its spin lies 0.03 eV lower. Among the states within 0.1 eV of the edge, that vertical distance falls to zero. The other spin's edge lies about 1.70 eV lower.", "A check of the slopes at some points suggests that the interpolation makes the holes about 9% too heavy.", "The remaining notes are on the crystal's structure and ground state.", "The magnetic order is undecided, since the lowest states are too close to rank with confidence.", "The gap depends on the order: in r²SCAN+U and on the same k-points, another state, with opposed spins and no net moment, has a gap that is 0.07 eV wider."], "on_the_method": {"known_error": "We have no test on magnets or on bands as narrow as its electrons' and holes', whose masses depend strongly on the functional and the U, and whose real carriers often hop as small polarons."}}, "run_times": {"this_property": ["r²SCAN+U single point with band energies, 7 runs (40 atoms, 72 k-points, spin-polarised): from 58 s (bands at 31 k-points) to 3.1 min (bands at 160 k-points) on 16 vCPUs (AMD EPYC), summing to 14 min.", "BoltzTraP2, band interpolation and Boltzmann transport (40 atoms, 20 bands, 151 irreducible k-points): 7 s on 4 vCPUs (AMD EPYC).", "Together these used 3.8 vCPU-hours."]}}